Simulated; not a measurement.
{"title": "The residual resistivity of Cu (fcc) with Si on sites of Cu, 12.0 for each 100 of all its sites", "composition, at.%": {"Cu": 88.0, "Si": 12.0}, "the perfect crystal": "Cu (fcc), Fm-3m (225)", "series": ["The residual resistivity of Cu (fcc) with Si on sites of Cu", "The residual resistivity of Cu (fcc) with defects, about 12 for each 100 of all the crystal's sites", "The residual resistivity of metals with Si on sites of the host, about 12 for each 100 of all the crystal's sites"], "method": "The Kubo–Greenwood formula, summed by our own script on the levels and velocities of plane-wave PAW DFT in VASP 6.6.1, in r²SCAN, PBEsol and LDA, all on structures that PBEsol relaxed at 400 eV on 2×2×2 k-points. Each method has one self-consistent run on each cell, on 8 other inequivalent k-points, at 400 eV, with a Gaussian smearing of 0.1 eV and the PBE PAW datasets Si and Cu. The runs have no spin, and no moments were tried. A periodic cell conducts perfectly by itself, so each one's conductivity, as a mean over directions, was summed with an added scattering rate η of 0.1 to 0.5 eV (a Lorentzian's half width), and fitted to 1/(ρ + aη) + cη. The result is the cells' mean ρ, and the extrapolation is our own. The atoms are at rest, so it leaves out phonons, as well as grain boundaries, surfaces, spin–orbit coupling and localisation beyond the cell.", "structures found by": "Three supercells of different shapes each had 208 Cu sites. In each, 25 random Cu atoms were replaced by Si. Each cell was shaken and relaxed on the learned potential PET-MAD, and PBEsol then relaxed its atoms and its cell. The disorder is frozen in, and wasn't annealed. We didn't calculate whether the crystal would hold so much, or would hold it in this form, so a real film may instead have other defects, clusters or a second phase.", "our tests": "We compared about 680 of our results with about 3 defects for each 100 sites, in PBEsol, with the dilute limit by another method and program, which they needn't match exactly. In hosts with ample carriers, about 530 defects with no spin gave a median of 0.99 times that limit, with four fifths between 0.78 and 1.22 times, and all between 0.3 and 2.5. Another 70 weak scatterers, whose limit is under 5 µΩ·cm, gave 0.8 to 2.3 times, and 34 that were run with spin 0.2 to 1.9. In semimetals and other hosts with few carriers, 46 gave 0.1 to 3.3 times. That leaves out the cases that we call unresolved and ten whose guests lay in another place, and no larger amount was compared. The functionals share these errors, so their spread is no bound on them.", "lab check": "This method narrowly passed its lab check on crystals. r²SCAN (or PBEsol, for three with moments) was off by a factor of 1.32 on average, where our limit for passing is 1.35, against the measured residual resistivities of 21 crystals with 2 to 26% of vacancies or solutes. It gave 0.6 to 1.3 times the measured value, but 3.5 times for one nitride whose perfect crystal is unstable. It put in the right order all ten pairs that differ only in amount, and whose measured values differ by over 20%. None had interstitials or exchanged atoms, and none was of NiAl, TiN, Ru, Mo, Rh or Ir.", "results": {"r²SCAN": {"the residual resistivity, in µΩ·cm": 28.5, "the same from each cell alone, µΩ·cm": [29.3, 26.5, 29.8], "the same from η of 0.2 to 0.6 eV, µΩ·cm": 29.3, "the same for the perfect crystal, which should give zero, µΩ·cm": 0.0, "states at the Fermi level, per eV and atom": 0.28, "the perfect crystal's states there": 0.29}, "PBEsol": {"the residual resistivity, in µΩ·cm": 26.8, "the same from each cell alone, µΩ·cm": [27.5, 25.0, 27.8], "the same from η of 0.2 to 0.6 eV, µΩ·cm": 27.5, "the same for the perfect crystal, which should give zero, µΩ·cm": 0.0, "states at the Fermi level, per eV and atom": 0.3, "the perfect crystal's states there": 0.31}, "LDA": {"the residual resistivity, in µΩ·cm": 26.7, "the same from each cell alone, µΩ·cm": [27.5, 25.0, 27.8], "the same from η of 0.2 to 0.6 eV, µΩ·cm": 27.5, "the same for the perfect crystal, which should give zero, µΩ·cm": 0.0, "states at the Fermi level, per eV and atom": 0.3, "the perfect crystal's states there": 0.31}}, "the methods' range, as % of their mean": 7, "the resistivity over the number of defects for each 100 of all the sites, µΩ·cm": {"r²SCAN": 2.4, "PBEsol": 2.2, "LDA": 2.2}, "each element's rough share of the states at the Fermi level within the atoms' spheres, in r²SCAN, %": {"Cu": 92, "Si": 8}, "the relaxed cells, in PBEsol": {"density, g/cm³": 8.61, "the perfect crystal's density, g/cm³": 9.37, "swelling over the perfect crystal with as many sites, % by volume (unsure by 0.5 points or more)": 1.5, "the largest principal strain of any cell against the perfect crystal, at equal volumes, % (unsure by up to 2 points)": 0.4, "rms move of the atoms from their sites, Å": 0.05, "shortest and typical distance from an atom of the first element to the nearest of the second, Å": {"Si–Si": [2.57, 2.72], "Si–Cu": [2.39, 2.46], "Cu–Cu": [2.47, 2.5]}}, "the first cell": {"vectors, Å": [[3.56, -8.969, 8.932], [3.557, -7.182, -10.724], [12.468, 5.389, 0.004]], "atoms, Å": [["Si", 14.22, -12.6, -1.84], ["Si", 17.79, -8.95, -1.78], ["Si", 14.24, -10.64, 0.0], ["Si", 7.21, -5.45, -8.95], ["Si", 5.34, -9.0, -7.31], ["Si", 10.68, -3.64, -7.04], ["Si", 5.35, -10.86, -5.31], ["Si", 14.24, -5.37, -1.79], ["Si", 8.83, -12.5, -0.01], ["Si", 5.35, -7.17, -5.42], ["Si", 7.11, -8.97, -1.79], ["Si", 12.45, -8.98, 3.54], ["Si", 5.34, -5.37, -3.56], ["Si", 8.95, -3.68, -1.83], ["Si", 16.08, -3.59, 5.38], ["Si", 14.24, 1.79, -5.36], ["Si", 5.24, -3.58, -1.71], ["Si", 7.05, -1.72, -1.83], ["Si", 8.97, 0.12, -1.79], ["Si", 3.56, -7.17, 0.01], ["Si", 8.98, -1.8, 0.2], ["Si", 8.82, -7.24, 5.35], ["Si", 10.69, -5.38, 5.32], ["Si", 12.51, -3.5, 5.36], ["Si", 10.73, 3.58, 0.01], ["Cu", 16.01, -3.59, -8.95], ["Cu", 16.06, -5.36, -7.15], ["Cu", 16.04, -7.15, -5.35], ["Cu", 14.25, -10.78, -3.62], ["Cu", 16.04, -8.97, -3.55], ["Cu", 17.81, -7.19, -3.54], ["Cu", 15.99, -10.79, -1.76], ["Cu", 10.72, -5.41, -8.93], ["Cu", 12.4, -3.56, -8.91], ["Cu", 14.24, -1.8, -8.92], ["Cu", 8.92, -8.98, -7.14], ["Cu", 10.69, -7.2, -7.12], ["Cu", 12.46, -5.37, -7.13], ["Cu", 14.24, -3.58, -7.12], ["Cu", 8.91, -10.76, -5.37], ["Cu", 10.68, -8.98, -5.34], ["Cu", 12.47, -7.17, -5.35], ["Cu", 14.24, -5.36, -5.38], ["Cu", 16.1, -3.6, -5.39], ["Cu", 8.9, -12.56, -3.58], ["Cu", 10.68, -10.78, -3.56], ["Cu", 12.47, -8.97, -3.58], ["Cu", 14.26, -7.15, -3.57], ["Cu", 16.03, -5.36, -3.57], ["Cu", 8.94, -14.34, -1.75], ["Cu", 10.66, -12.57, -1.74], ["Cu", 12.48, -10.81, -1.8], ["Cu", 14.22, -8.96, -1.81], ["Cu", 16.01, -7.16, -1.79], ["Cu", 16.03, -8.96, 0.0], ["Cu", 17.77, -7.17, -0.01], ["Cu", 5.36, -7.19, -8.98], ["Cu", 9.0, -3.58, -8.92], ["Cu", 7.11, -7.18, -7.17], ["Cu", 8.9, -5.4, -7.15], ["Cu", 12.41, -1.8, -7.14], ["Cu", 14.24, -0.01, -7.1], ["Cu", 7.05, -8.98, -5.42], ["Cu", 8.9, -7.19, -5.36], ["Cu", 10.68, -5.4, -5.33], ["Cu", 12.44, -3.57, -5.33], ["Cu", 14.24, -1.82, -5.36], ["Cu", 7.12, -10.76, -3.58], ["Cu", 8.87, -8.98, -3.58], ["Cu", 10.68, -7.19, -3.57], ["Cu", 12.47, -5.37, -3.57], ["Cu", 14.26, -3.59, -3.59], ["Cu", 7.13, -12.58, -1.78], ["Cu", 8.88, -10.75, -1.79], ["Cu", 10.71, -8.98, -1.81], ["Cu", 12.47, -7.16, -1.8], ["Cu", 16.0, -3.58, -1.79], ["Cu", 7.08, -14.36, 0.0], ["Cu", 10.66, -10.75, -0.01], ["Cu", 12.45, -8.95, -0.03], ["Cu", 14.25, -7.14, 0.0], ["Cu", 16.02, -5.39, 0.0], ["Cu", 12.49, -10.77, 1.75], ["Cu", 14.23, -8.93, 1.79], ["Cu", 16.02, -7.18, 1.81], ["Cu", 3.59, -7.18, -7.15], ["Cu", 5.36, -5.35, -7.23], ["Cu", 7.11, -3.6, -7.22], ["Cu", 7.09, -5.39, -5.35], ["Cu", 8.86, -3.62, -5.38], ["Cu", 10.62, -1.79, -5.32], ["Cu", 12.46, -0.02, -5.35], ["Cu", 5.34, -9.0, -3.57], ["Cu", 7.07, -7.19, -3.59], ["Cu", 8.9, -5.41, -3.58], ["Cu", 10.66, -3.58, -3.53], ["Cu", 12.45, -1.79, -3.55], ["Cu", 14.24, 0.0, -3.6], ["Cu", 5.37, -10.74, -1.76], ["Cu", 8.88, -7.21, -1.81], ["Cu", 10.68, -5.41, -1.79], ["Cu", 12.5, -3.58, -1.78], ["Cu", 14.26, -1.77, -1.8], ["Cu", 7.1, -10.74, 0.02], ["Cu", 8.9, -8.95, -0.01], ["Cu", 10.68, -7.17, -0.01], ["Cu", 12.47, -5.37, 0.0], ["Cu", 14.25, -3.58, 0.0], ["Cu", 7.11, -12.57, 1.78], ["Cu", 8.9, -10.76, 1.79], ["Cu", 10.68, -8.97, 1.78], ["Cu", 12.45, -7.16, 1.78], ["Cu", 14.25, -5.38, 1.82], ["Cu", 16.03, -3.58, 1.76], ["Cu", 14.21, -7.17, 3.58], ["Cu", 16.04, -5.38, 3.57], ["Cu", 3.6, -5.38, -5.37], ["Cu", 5.38, -3.57, -5.37], ["Cu", 7.14, -1.79, -5.39], ["Cu", 3.6, -7.18, -3.63], ["Cu", 7.1, -3.59, -3.53], ["Cu", 8.85, -1.8, -3.51], ["Cu", 10.66, -0.01, -3.56], ["Cu", 12.45, 1.77, -3.59], ["Cu", 5.33, -7.2, -1.77], ["Cu", 7.08, -5.37, -1.8], ["Cu", 10.61, -1.79, -1.74], ["Cu", 12.46, -0.01, -1.79], ["Cu", 5.33, -8.96, 0.01], ["Cu", 7.13, -7.18, 0.0], ["Cu", 8.88, -5.4, -0.02], ["Cu", 10.67, -3.59, -0.01], ["Cu", 12.46, -1.79, -0.01], ["Cu", 14.25, -0.01, 0.0], ["Cu", 5.33, -10.78, 1.78], ["Cu", 7.11, -8.97, 1.81], ["Cu", 8.91, -7.17, 1.77], ["Cu", 10.69, -5.38, 1.76], ["Cu", 12.47, -3.59, 1.76], ["Cu", 14.25, -1.79, 1.78], ["Cu", 7.11, -10.79, 3.58], ["Cu", 8.88, -8.98, 3.56], ["Cu", 10.69, -7.17, 3.58], ["Cu", 12.46, -5.33, 3.59], ["Cu", 14.27, -3.58, 3.56], ["Cu", 12.48, -7.15, 5.35], ["Cu", 14.28, -5.34, 5.34], ["Cu", 3.56, -3.61, -3.57], ["Cu", 5.33, -1.8, -3.57], ["Cu", 7.12, 0.0, -3.59], ["Cu", 3.57, -5.41, -1.8], ["Cu", 10.7, 1.84, -1.79], ["Cu", 12.47, 3.61, -1.79], ["Cu", 5.36, -5.37, 0.02], ["Cu", 7.19, -3.52, -0.07], ["Cu", 10.67, -0.01, 0.01], ["Cu", 12.46, 1.79, 0.0], ["Cu", 5.34, -7.16, 1.78], ["Cu", 7.13, -5.37, 1.78], ["Cu", 8.91, -3.61, 1.84], ["Cu", 10.72, -1.8, 1.84], ["Cu", 12.46, 0.01, 1.79], ["Cu", 5.33, -8.95, 3.57], ["Cu", 7.11, -7.17, 3.56], ["Cu", 8.92, -5.41, 3.61], ["Cu", 10.69, -3.58, 3.61], ["Cu", 12.49, -1.8, 3.59], ["Cu", 14.25, -0.02, 3.58], ["Cu", 5.33, -10.79, 5.35], ["Cu", 7.1, -8.99, 5.35], ["Cu", 14.28, -1.81, 5.37], ["Cu", 10.7, -7.15, 7.1], ["Cu", 12.48, -5.32, 7.11], ["Cu", 14.25, -3.59, 7.19], ["Cu", 1.74, -3.61, -1.77], ["Cu", 3.53, -1.79, -1.8], ["Cu", 5.33, 0.05, -1.79], ["Cu", 3.56, -3.58, 0.0], ["Cu", 5.34, -1.78, -0.02], ["Cu", 7.2, -0.06, -0.04], ["Cu", 8.9, 1.86, 0.0], ["Cu", 3.57, -5.38, 1.78], ["Cu", 5.37, -3.58, 1.79], ["Cu", 7.14, -1.8, 1.82], ["Cu", 8.92, 0.01, 1.84], ["Cu", 10.67, 1.82, 1.8], ["Cu", 3.56, -7.18, 3.59], ["Cu", 5.33, -5.37, 3.57], ["Cu", 7.13, -3.6, 3.59], ["Cu", 8.92, -1.79, 3.63], ["Cu", 10.71, 0.03, 3.59], ["Cu", 5.3, -7.17, 5.36], ["Cu", 7.09, -5.39, 5.35], ["Cu", 8.89, -3.59, 5.38], ["Cu", 10.71, -1.75, 5.38], ["Cu", 5.35, -8.96, 7.16], ["Cu", 7.11, -7.16, 7.13], ["Cu", 8.9, -5.4, 7.11], ["Cu", 1.79, -1.79, -0.03], ["Cu", 3.58, 0.01, -0.01], ["Cu", 5.38, 1.81, 0.02], ["Cu", 1.77, -3.62, 1.74], ["Cu", 3.59, -1.82, 1.77], ["Cu", 5.39, -0.02, 1.78], ["Cu", 3.53, -3.6, 3.57], ["Cu", 3.56, -5.36, 5.37], ["Cu", 3.56, -7.18, 7.17], ["Cu", 3.56, -7.17, -10.7]]}, "run_times": ["relaxations with the learned potential PET-MAD, and not DFT, 4 runs (208 atoms): 33 to 42 s each on 4 vCPUs (AMD EPYC).", "PBEsol relaxation, in VASP, 4 runs (208 atoms): 903 to 4,757 s each on 32 vCPUs (AMD EPYC, Intel Xeon).", "r²SCAN single point with optical matrix elements, in VASP, 6 runs (208 atoms): 2,275 to 6,803 s each on 32 vCPUs (AMD EPYC, Intel Xeon).", "PBEsol single point with optical matrix elements, in VASP, 6 runs (208 atoms): 2,152 to 5,983 s each on 32 vCPUs (AMD EPYC, Intel Xeon).", "LDA single point with optical matrix elements, in VASP, 6 runs (208 atoms): 2,143 to 3,065 s each on 32 vCPUs (AMD EPYC, Intel Xeon)."]}